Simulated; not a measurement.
{"formula": "La2CoNiSi4", "space_group": "Amm2", "property": "relaxed structure and formation energy", "method": {"name": "r²SCAN", "program": "dft", "known_error": "On magnetic metals in our tests, it missed measured formation enthalpies by 0.08 eV per atom and volumes by 2% on average. Its competing phases and elements may have used any of our builds. Put on one zero, their energies agreed within 0.13 meV per atom in nine of ten, but about one magnetic run in fifty ended in another state."}, "notes": ["A learned potential took the relaxation's first steps, and DFT finished it. No distortion of lower symmetry was looked for, except any that an order of spins or orbitals brings, so the crystal may be unstable against one.", "The hull is built from a list of measured and predicted phases of these elements, in the same method. Most of those were relaxed by a learned potential and then loosely by DFT, which in a few left the potential's cell as it was.", "In our tests the cohesive energies of 22 transition metals missed by 0.4 eV per atom on average, and a compound carries its elements' errors in proportion.", "The states at the Fermi level are averaged over about 0.1 eV.", "A label such as La1 counts that element's sites, in the structure's order.", "Our list of phases has no other structure of this formula, so none was compared.", "r²SCAN puts the magnetic metals Cr, Fe and Co too low in energy beside many of their compounds, so one that has been made can seem unstable, most of all where that element is among its competing phases. In our tests, the formation energies of CoSb, Co₂P, Zr₂Co, HfCo₂, FeGe, FeSi and Cr₃Si lay about 0.1 to 0.2 eV per atom above measured ones, but those of Pt's alloys with Cr or Fe (CrPt₃, FePt, FePt₃ and Fe₃Pt) lay about as far below."], "caution": "Some of these results are doubtful; see the notes after them.", "structure": {"cell": {"a": 4.093, "b": 4.234, "c": 16.591}, "sites": [["La", "2a", 0, 0, 0], ["La", "2b", 0.5, 0, 0.2163], ["Co", "2a", 0, 0, 0.7903], ["Ni", "2b", 0.5, 0, 0.4267], ["Si", "2a", 0, 0, 0.3573], ["Si", "2a", 0, 0, 0.6512], ["Si", "2b", 0.5, 0, 0.567], ["Si", "2b", 0.5, 0, 0.857]], "relaxed_in": "r²SCAN", "before_relaxation": {"source": "a calculated one from the Open Quantum Materials Database", "space_group": "Amm2", "cell": {"a": 4.107, "b": 4.224, "c": 16.548}, "sites": [["La", "2a", 0, 0, 0], ["La", "2b", 0.5, 0, 0.2153], ["Co", "2a", 0, 0, 0.7901], ["Ni", "2b", 0.5, 0, 0.4266], ["Si", "2a", 0, 0, 0.3564], ["Si", "2a", 0, 0, 0.6512], ["Si", "2b", 0.5, 0, 0.567], ["Si", "2b", 0.5, 0, 0.8564]]}}, "values": {"formation_energy_eV_per_atom": -0.758, "energy_above_hull_meV_per_atom": 18, "cohesive_energy_eV_per_atom": 5.25, "band_gap_eV": 0.0, "states_at_fermi_level_per_eV_per_atom": 0.44, "unenhanced_sommerfeld_coefficient_mJ_per_K2_per_mol_of_atoms": 1.04, "density_g_per_cm3": 5.87, "volume_Å3_per_atom": 17.97, "magnetic_order": "antiferromagnetic", "kind_of_order_is_decided_in_this_method": false, "net_moment_μB_per_formula_unit": 0.0, "dimensions_of_bonding": 3, "is_polar": true, "nearest_neighbours_Å": {"Co–Si": 2.31, "Ni–Si": 2.33, "La–Si": 3.11}, "neighbours": {"La1": "10 Si at 3.13 to 3.28 Å and 4 Ni at 3.19 Å", "La2": "10 Si at 3.11 to 3.26 Å and 4 Co at 3.19 Å", "Co": "5 Si (1 at 2.31, 2 at 2.33 and 2 at 2.39 Å) and 4 La at 3.19 Å", "Ni": "5 Si (1 at 2.33, 2 at 2.35 and 2 at 2.41 Å) and 4 La at 3.19 Å", "Si1 and Si4": "2 Ni at 2.35 to 2.41 Å, 2 Co at 2.33 to 2.39 Å, 4 Si at 2.94 Å and 4 La at 3.11 to 3.18 Å", "Si2": "1 Co at 2.31 Å, 2 Si at 2.48 Å and 6 La (4 at 3.14 and 2 at 3.28 Å)", "Si3": "1 Ni at 2.33 Å, 2 Si at 2.48 Å and 6 La (4 at 3.15 and 2 at 3.26 Å)"}, "shortest_distances_of_other_pairs_Å": {"Co–Ni": 3.71}, "lowest_mixture_of_other_formulas": [{"formula": "La2NiSi3", "space_group": "P6/mmm", "share_of_atoms": 0.75, "formation_energy_eV_per_atom": -0.876, "structure_is_by_analogy": true}, {"formula": "CoSi", "space_group": "P2_13", "share_of_atoms": 0.25, "formation_energy_eV_per_atom": -0.479, "structure_is_from": "the Materials Project"}], "energy_above_that_mixture_meV_per_atom": 18}, "notes_on_the_results": {"notes": ["The formation energy is relative to double hcp La, ferromagnetic fcc Co (lower in r²SCAN than its usual form), ferromagnetic fcc Ni and diamond Si.", "The relaxed crystal is itself among the listed phases, one from OQMD.", "The magnetic order is undecided, since the lowest states are too close to rank with confidence. Only some starts reach its moments, and DFT often gives such a metal moments that the real one lacks, so this one's may not be real."]}, "run_times": {"relaxation_and_ground_state": ["The learned potential PET-OMat, first guess at the structure, which DFT may not use (8 atoms): 9 s on 4 vCPUs (Intel Xeon).", "r²SCAN single point, 9 runs (8 atoms): from 9 s (64 k-points, spin-polarised) to 29 s (576 k-points) on 4 vCPUs (AMD EPYC), summing to 2.8 min.", "r²SCAN single point, 6 runs (16 atoms, spin-polarised): from 11 s (144 k-points, light settings) to 54 s (288 k-points) on 16 vCPUs (AMD EPYC), summing to 2.7 min.", "r²SCAN relaxation, 3 runs: from 11 s (8 atoms, 270 k-points, 5 steps) to 2.4 min (16 atoms, 288 k-points, spin-polarised, 5 steps) on 16 vCPUs (AMD EPYC), summing to 2.7 min.", "r²SCAN single point with band energies (16 atoms, 288 k-points, bands at 216 k-points, spin-polarised): 2.4 min on 16 vCPUs (AMD EPYC).", "Together these used 2.3 vCPU-hours."]}}